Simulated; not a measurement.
{"formula": "C15H16N2O3S", "space_group": "P-1", "property": "effective masses", "method": {"name": "r²SCAN+rVV10 without spin–orbit coupling or phonons, as the bare bands' conductivity masses, averaged over each edge's carriers at 300 K", "program": "The DFT code and BoltzTraP2 26.3.1"}, "notes": ["A carrier's mass is the harmonic mean over directions.", "The distance to the next band is the least at one k-point, among the states within 0.1 eV of the edge.", "A density-of-states mass gives the effective density of states at 300 K, and can lie under the conductivity mass where a band isn't parabolic.", "Values are capped at 50 mₑ. A heavier mass is only rough, and the interpolation's noise can make it far too light.", "Coordinates of k are in the reciprocal axes of the conventional cell.", "The remaining notes are on the crystal's structure and ground state.", "In a crystal of molecules, the gap in r²SCAN+rVV10 was typically 35 to 45% narrower than by G₀W₀ in our tests."], "structure": {"cell": {"a": 7.979, "b": 8.202, "c": 12.876, "alpha": 70.69, "beta": 77.22, "gamma": 61.92}, "sites": [["C", "2i", 0.0414, 0.4844, 0.2277], ["C", "2i", 0.0695, 0.3572, 0.1698], ["C", "2i", 0.1294, 0.6071, 0.1864], ["C", "2i", 0.1862, 0.3504, 0.071], ["C", "2i", 0.2434, 0.6035, 0.0876], ["C", "2i", 0.2713, 0.4773, 0.029], ["C", "2i", 0.2648, 0.052, 0.4183], ["C", "2i", 0.3123, 0.0231, 0.8893], ["C", "2i", 0.3015, 0.7955, 0.598], ["C", "2i", 0.3265, 0.1686, 0.9286], ["C", "2i", 0.3294, 0.4319, 0.4723], ["C", "2i", 0.3794, 0.8639, 0.4944], ["C", "2i", 0.411, 0.4993, 0.3703], ["C", "2i", 0.4052, 0.6165, 0.6657], ["C", "2i", 0.4341, 0.2514, 0.538], ["H", "2i", 0.0478, 0.5116, 0.6954], ["H", "2i", 0.0035, 0.2593, 0.2013], ["H", "2i", 0.139, 0.1335, 0.0588], ["H", "2i", 0.1513, 0.1485, 0.464], ["H", "2i", 0.1583, 0.8848, 0.6261], ["H", "2i", 0.1944, -0.0118, 0.9309], ["H", "2i", 0.186, 0.5205, 0.5], ["H", "2i", 0.1998, 0.0289, 0.3613], ["H", "2i", 0.3122, 0.6989, 0.0568], ["H", "2i", 0.2944, 0.0788, 0.8009], ["H", "2i", 0.3583, 0.4759, 0.952], ["H", "2i", 0.3439, 0.5633, 0.7459], ["H", "2i", 0.354, 0.1227, 0.3688], ["H", "2i", 0.3682, 0.1994, 0.6167], ["H", "2i", 0.4017, 0.7329, 0.2406], ["H", "2i", 0.4462, 0.8933, 0.9002], ["O", "2i", 0.0286, 0.2478, 0.6472], ["O", "2i", 0.0738, 0.9486, 0.1822], ["O", "2i", 0.4391, 0.2389, 0.8823], ["N", "2i", 0.2083, 0.2163, 0.0186], ["N", "2i", 0.3151, 0.6883, 0.303], ["S", "2i", 0.1069, 0.7641, 0.2599]], "relaxed_in": "r²SCAN+rVV10", "starting_structure": "a measured one from the Crystallography Open Database"}, "values": {"electron_mass_mₑ": 26, "electron_masses_by_direction_mₑ": {"along [1−10]": 11, "at 10° from [101]": 47, "at 11° from [11−1]": "over 50"}, "electron_density_of_states_mass_mₑ": 13, "effective_density_of_conduction_states_at_300_K_per_cm3": 1.2e+21, "conduction_bottom_at": "Γ", "distance_to_the_next_conduction_band_eV": 0.0, "hole_mass_mₑ": 35, "hole_masses_by_direction_mₑ": {"at 4° from b": 20, "at 3° from [1−11]": 33, "at 27° from the normal to the bc plane": "over 50"}, "hole_density_of_states_mass_mₑ": 13, "effective_density_of_valence_states_at_300_K_per_cm3": 1.2e+21, "valence_top_at": "zone-boundary point k = (0.5, 0.5, 0)", "distance_to_the_next_valence_band_eV": 0.13}, "ground_state": {"method": "r²SCAN+rVV10", "program": "dft", "energy_above_hull_meV_per_atom": 187, "magnetic_order": "none"}, "notes_on_the_results": {"notes": ["Electrons, whose edge lies at Γ: 11.0 mₑ along [1−10], 46.8 at 10° from [101] and 420 at 11° from [11−1], with a harmonic mean of 26.2. Their density-of-states mass, with all bands and valleys, is 13.5 mₑ. At the edge's own wavevector, the next band lies 0.25 eV higher. Among the states within 0.1 eV of the edge, that vertical distance falls to zero.", "Holes, whose edge lies at the zone-boundary point k = (0.5, 0.5, 0): 19.9 mₑ at 4° from b, 33.3 at 3° from [1−11] and 230 at 27° from the normal to the bc plane, with a harmonic mean of 35.5. Their density-of-states mass, with all bands and valleys, is 13.5 mₑ. At the edge's own wavevector, the next band lies 0.25 eV lower. Among the states within 0.1 eV of the edge, that vertical distance falls to about 0.13 eV.", "The remaining notes are on the crystal's structure and ground state.", "Its volume ends 6% smaller than in the measured structure from which it began. The calculation leaves out thermal and zero-point expansion."], "on_the_method": {"known_error": "We have no test on crystals of molecules or on bands as narrow as its electrons' and holes', whose masses depend strongly on the functional, and whose real carriers often hop as small polarons."}}, "run_times": {"this_property": ["r²SCAN+rVV10 single point with band energies, 6 runs (74 atoms, 18 k-points): from 13 s (bands at 1 k-point) to 2.4 min (bands at 320 k-points) on 16 vCPUs (Intel Xeon), summing to 6.6 min.", "BoltzTraP2, band interpolation and Boltzmann transport (74 atoms, 5 bands, 423 irreducible k-points): 3 s on 4 vCPUs (AMD EPYC).", "Together these used 1.8 vCPU-hours."]}}